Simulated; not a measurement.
{"formula": "Ta2Al", "space_group": "P4_2/mnm", "property": "relaxed structure and ground state", "method": {"name": "B3LYP", "program": "dft", "in_general": "The crystal is relaxed with density functional theory in a plane-wave PAW code, using B3LYP, a hybrid functional that was fitted to molecules, with a fifth of exact exchange, with spin. DFT starts from a learned potential's guess (PET-MAD or PET-OMat) where that lies near the starting structure, and from the starting structure too where the guess goes far. A few collinear magnetic orders are tried wherever a moment survives, and the relaxation keeps the starting symmetry unless such an order lowers it. All this is at 0 K, for perfectly ordered crystals, without zero-point energy, spin–orbit coupling, a Hubbard U or long-range dispersion forces. Here r²SCAN relaxes each crystal first and searches its magnetic orders. B3LYP then relaxes it again on a coarser k-mesh, and its energy is corrected to the usual mesh by the change that r²SCAN shows between the two. In HSE06, where we tested it, that leaves an error of about 2 meV per atom in an insulator, and up to 20 in a metal. Where both functionals give a crystal no moments and a gap of over 0.15 eV, and r²SCAN shows that the coarser mesh displaces its structure, that is corrected in the same way."}, "notes": ["B3LYP began from r²SCAN's result, and ran on a coarser k-mesh. Its energy is corrected to the usual mesh by the change that r²SCAN shows between the two, which in a metal leaves it uncertain by 5 to 20 meV per atom."], "structure": {"cell": {"a": 9.989, "c": 5.228}, "sites": [["Ta", "4f", 0.3987, 0.3987, 0], ["Ta", "8i", 0.1289, 0.4648, 0], ["Ta", "8j", 0.1817, 0.1817, 0.2521], ["Al", "2a", 0, 0, 0], ["Al", "8i", 0.0662, 0.7364, 0]], "relaxed_in": "B3LYP", "starting_structure": "a calculated one from the Materials Project", "before_relaxation": {"space_group": "P4_2/mnm", "cell": {"a": 9.905, "c": 5.195}, "sites": [["Ta", "4f", 0.398, 0.398, 0], ["Ta", "8i", 0.1292, 0.4642, 0], ["Ta", "8j", 0.1814, 0.1814, 0.2518], ["Al", "2a", 0, 0, 0], ["Al", "8i", 0.0664, 0.7376, 0]]}}, "values": {"volume_Å3_per_atom": 17.39, "density_g_per_cm3": 12.38, "formation_energy_eV_per_atom": -0.321, "band_gap_eV": 0.0, "magnetic_order": "none"}, "notes_on_the_results": {"notes": ["Relaxed Ta₂Al: space group P4_2/mnm, 30 atoms in the primitive cell, 17.39 Å³ per atom, 12.38 g/cm³", "Neighbours: Ta1 has 9 Ta (3 at 2.77 to 2.86 and 6 at 3.21 to 3.34 Å) and 6 Al (2 at 2.98 and 4 at 3.10 Å). Ta2 has 10 Ta (2 at 2.67 to 2.77 and 8 at 3.15 to 3.22 Å) and 4 Al (1 at 2.78, 1 at 2.80 and 2 at 2.84 Å). Ta3 has 9 Ta (2 at 2.59 to 2.64 and 7 at 3.15 to 3.34 Å) and 5 Al (2 at 2.88, 1 at 2.89 and 2 at 2.92 Å). Al1 has 4 Al at 2.71 Å and 8 Ta (4 at 2.89 and 4 at 2.98 Å) [icosahedron]. Al2 has 2 Al at 2.71 and 2.79 Å and 10 Ta at 2.78 to 3.10 Å [icosahedron].", "Formation energy: −0.321 eV per atom, from bcc Ta (space group Im-3m) and fcc Al (space group Fm-3m).", "Magnetism: no moments. No lower state with moments came from a search in r²SCAN, or from a start with high spins in B3LYP.", "r²SCAN had relaxed the crystal to 16.96 Å³ per atom.", "Band gap (B3LYP): none, so it is a metal."]}, "run_times": {"this_calculation": ["The learned potential PET-MAD, first guess at the structure, which DFT may not use (30 atoms): 12 s on 4 vCPUs (Intel Xeon).", "r²SCAN single point, 3 runs (30 atoms): from 23 s (45 k-points) to 32 s (72 k-points, light settings) on 4 vCPUs, summing to 80 s.", "r²SCAN single point, 11 runs: from 9 s (30 atoms, 72 k-points, spin-polarised, light settings) to 3.3 min (60 atoms, 36 k-points, spin-polarised, light settings) on 16 vCPUs, summing to 6.0 min.", "r²SCAN relaxation (30 atoms, 72 k-points, 5 steps): 11 s on 16 vCPUs (AMD EPYC).", "B3LYP single point, 3 runs (30 atoms, 45 k-points): from 4.5 min to 13 min (spin-polarised) on 32 vCPUs (AMD EPYC), summing to 25 min.", "B3LYP relaxation (30 atoms, 45 k-points, 6 steps): 12 min on 32 vCPUs (AMD EPYC).", "Together these used 21 vCPU-hours."]}}